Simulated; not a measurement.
{"formula": "K2N3", "space_group": "Fdd2", "property": "optical response and colour of a metal", "method": {"name": "r²SCAN+rVV10", "program": "dft", "known_error": "In our tests on 21 metals, its reflectance near 633 nm missed the measured one by 4 percentage points in the median, but by 19 to 28 in copper, TiN and AuAl₂, and in an earlier test by 38 in VN."}, "notes": ["The spectrum is that of independent particles, without local fields or spin–orbit coupling. The free electrons' damping isn't calculated, but taken as 0.1 eV. The transitions between bands are smeared by 0.1 eV, and their lifetimes, which would smooth peaks and dips, are left out.", "A reflectance is a flat surface's at normal incidence, and the colour is that of its mirror reflection in daylight. They and ε are means over polarisations. The film is free-standing and has that mean ε, and the sunlight is AM1.5G. The sphere is far smaller than the wavelength, and a value for a range is a mean over photon energy. The dip is the lowest clear local minimum from 390 to 750 nm, and its place is only rough.", "Local fields would change ε most for light polarised perpendicular to its layers.", "The lowest plasmon is taken as the first energy at which ε₁ rises through zero with an ε₂ under 2, or under 5 if that zero is sharp. The strongest peak of energy loss can lie far higher.", "The remaining notes are on the crystal's structure and ground state.", "r²SCAN makes azides too stable beside N₂. So an azide can seem stable though the real one would release energy by giving off N₂."], "caution": "Some of these results are doubtful; see the notes after them.", "values": {"unscreened_plasma_energy_of_free_electrons_eV": 2.31, "least_unscreened_plasma_energy_over_polarisations_eV": 0.41, "polarisation_of_plasmon_and_onset": "along a", "lowest_plasmon_eV": 1.64, "interband_onset_eV": 5.03, "width_of_clear_window_above_plasmon_eV": 3.39, "reflectance_percent": {"450 nm": 14, "550 nm": 25, "633 nm": 36, "650 nm": 38}, "permittivity_at_633_nm": {"ε1": -0.22, "ε2": 3.0}, "dip_in_reflectance": {"wavelength_nm": 560, "reflectance_percent": 25}, "interband_ε2": {"0.5 eV": 0.0, "0.75 eV": 0.05, "1 eV": 0.1, "1.25 eV": 0.19, "1.5 eV": 0.56, "2 eV": 2.6, "3 eV": 0.16, "5 eV": 0.36}, "plasmonic_quality_−ε1/ε2_at_633_nm": 0.07, "colour_CIELAB": {"L*": 59, "a*": -3, "b*": 23, "C*": 23}, "sunlight_absorbed_by_an_opaque_piece_percent": 57, "daylight_through_a_10_nm_film_percent": 85, "width_of_hyperbolic_range_eV": 1.71, "absorption_of_a_small_sphere_in_water_um2_per_um3": {"400 to 700 nm": 13, "700 to 1350 nm": 30}, "mean_interband_ε2_from_800_to_2500_nm": 0.16}, "structure": {"cell": {"a": 10.37, "b": 30.532, "c": 4.209}, "sites": [["K", "16b", 0.0443, 0.19, 0], ["N", "8a", 0, 0, 0.2499], ["N", "16b", 0.1112, 0.4924, 0.7499]], "relaxed_in": "r²SCAN+rVV10", "starting_structure": "a calculated one from the Alexandria database"}, "ground_state": {"method": "r²SCAN+rVV10", "program": "dft", "energy_above_hull_meV_per_atom": 115, "magnetic_order": "none"}, "notes_on_the_results": {"notes": ["The free electrons' plasma energy is 2.31 eV (2.8 along a, 0.4 along b and 2.8 along c). The plasmon is given for light polarised along a, where the crystal conducts best. With the transitions between bands, the lowest plasmon lies at 1.64 eV, where that polarisation's ε₁ rises through zero and ε₂, with the free electrons' part, is 0.20. By axis, the lowest plasmons are: 1.64 eV along a, 2.82 eV (a zero at 0.19 eV is too damped) along b and 2.14 eV along c.", "Up to 8 eV, the mean ε₂ of the transitions between bands has local peaks of 4.0 at 1.8 eV and 5.5 at 6.1 eV. For light polarised along a, the ε₂ of the transitions between bands first reaches 1 at 5.03 eV. It stays under 1 from the plasmon up to 5.03 eV, which is a clear window of 3.39 eV.", "At 633 nm, by axis, ε is 0.98 + 0.24i along a, −1.4 + 8.7i along b and −0.30 + 0.17i along c. Depending on the polarisation, it reflects 0% along a, 43% along b and 63% along c, a contrast of 63 points.", "Between 0.5 and 5 eV, a small sphere of it in water absorbs with its most prominent peak at 1.22 eV, where its cross-section for each volume is 119 μm² per μm³ and ε is −3.5 + 0.43i for the polarisation that absorbs most. The sphere's plasmon needs ε₁ near −3.5 and a small ε₂.", "From 0.3 eV, the lowest energy that is looked at, to 2.01 eV the crystal is hyperbolic: ε₁ is negative for one polarisation and positive for another, and in both larger in size than ε₂. The loss matters least at 1.24 eV, where ε is −2.4 + 0.44i along a, 5.5 + 0.54i along b and −3.4 + 0.41i along c. Its upper end is set by the negative ε₁, and just beyond it ε is −0.17 + 0.19i along c. The next widest such range is from 6.38 to 7.99 eV.", "Along the direction that has next to no free electrons, ε₁ is negative near 2.4 eV, just above a strong transition between bands. Local fields would move that resonance up, and its lifetime, which the smearing here gives no far tail, would weaken it. So a contrast, a colour or a hyperbolic range that rests on it is unreliable."]}, "run_times": {"this_property": ["r²SCAN+rVV10 single point with independent-particle optics (10 atoms, 240 k-points, 60-point k-mesh for the optics, 123 bands, k·p interpolation between the k-points): 48 s on 16 vCPUs (Intel Xeon)."]}}